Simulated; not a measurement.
{"formula": "LiAgZrF6", "space_group": "P-31c", "property": "relaxed structure and formation energy", "method": {"name": "r²SCAN", "program": "dft", "known_error": "On oxides and halides in our tests, it missed measured formation enthalpies by 0.07 eV per atom and volumes by 1% on average. Its competing phases and elements may have used any of our builds. Put on one zero, their energies agreed within 0.13 meV per atom in nine of ten, but about one magnetic run in fifty ended in another state."}, "notes": ["A learned potential took the relaxation's first steps, and DFT finished it. No distortion of lower symmetry was looked for, except any that an order of spins or orbitals brings, so the crystal may be unstable against one.", "The hull is built from a list of measured and predicted phases of these elements, in the same method. Most of those were relaxed by a learned potential and then loosely by DFT, which in a few left the potential's cell as it was.", "In our tests the cohesive energies of 22 transition metals missed by 0.4 eV per atom on average, and a compound carries its elements' errors in proportion.", "The formation energy is relative to bcc Li, fcc Ag, ω-Zr (lower in r²SCAN than its usual form) and F₂ molecules.", "Our list of phases has no other structure of this formula, so none was compared.", "r²SCAN puts Cu's and Ag's filled d levels too high, so such a compound's gap is typically 1 to 2 eV too narrow, and can close."], "structure": {"cell": {"a": 5.375, "c": 10.222}, "sites": [["Li", "2c", "1/3", "2/3", 0.25], ["Ag", "2b", 0, 0, 0], ["Zr", "2d", "2/3", "1/3", 0.25], ["F", "12i", 0.0018, 0.3712, 0.6426]], "relaxed_in": "r²SCAN", "before_relaxation": {"source": "a calculated one from the Alexandria database", "space_group": "P-31c", "cell": {"a": 5.491, "c": 10.442}, "sites": [["Li", "2c", "1/3", "2/3", 0.25], ["Ag", "2b", 0, 0, 0], ["Zr", "2d", "2/3", "1/3", 0.25], ["F", "12i", 0.0047, 0.3725, 0.6434]]}}, "values": {"formation_energy_eV_per_atom": -3.188, "energy_above_hull_meV_per_atom": 57, "cohesive_energy_eV_per_atom": 4.9, "band_gap_eV": 3.87, "gap_is_direct": false, "least_direct_gap_eV": 3.92, "density_g_per_cm3": 4.16, "volume_Å3_per_atom": 14.21, "magnetic_order": "none", "dimensions_of_bonding": 3, "is_polar": false, "nearest_neighbours_Å": {"Zr–F": 2.02, "Li–F": 2.03, "Ag–F": 2.47}, "neighbours": {"Li": "6 F at 2.03 Å [LiF₆ octahedron, angles 80 to 94°]", "Ag": "6 F at 2.47 Å [AgF₆ octahedron]", "Zr": "6 F at 2.02 Å [ZrF₆ octahedron, angles 80 to 94°]", "F": "1 Zr at 2.02 Å, 1 Li at 2.03 Å and 1 Ag at 2.47 Å"}, "shortest_distances_of_other_pairs_Å": {"Li–Zr": 3.1}, "lowest_mixture_of_other_formulas": [{"formula": "Ag2ZrF6", "space_group": "C2/c", "share_of_atoms": 0.5, "formation_energy_eV_per_atom": -2.796, "structure_is_by_analogy": true}, {"formula": "Li2ZrF6", "space_group": "P2_1/c", "share_of_atoms": 0.5, "formation_energy_eV_per_atom": -3.692, "structure_is_from": "the Materials Project"}], "energy_above_that_mixture_meV_per_atom": 57}, "notes_on_the_results": {"notes": ["Through its 6 F, Li shares edges with 3 Zr, and corners with 6 Ag. Through its 6 F, Ag shares corners with 6 Li and 6 Zr. Through its 6 F, Zr shares edges with 3 Li, and corners with 6 Ag.", "No moments survive from a start with parallel spins.", "The band gap is indirect, from M to Γ. The least direct gap lies at Γ."]}, "run_times": {"relaxation_and_ground_state": ["The learned potential PET-MAD, first guess at the structure, which DFT may not use (18 atoms): 11 s on 4 vCPUs (Intel Xeon).", "r²SCAN single point, 2 runs (18 atoms): 9 s (48 k-points, spin-polarised) and 22 s (196 k-points) on 4 vCPUs (Intel Xeon).", "r²SCAN relaxation (18 atoms, 48 k-points, 5 steps): 12 s on 4 vCPUs (Intel Xeon).", "r²SCAN single point with band energies, 2 runs (18 atoms, 48 k-points): 7 s (bands at 9 k-points) and 10 s (bands at 36 k-points) on 4 vCPUs.", "Together these used 4.7 vCPU-minutes."]}}